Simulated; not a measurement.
{"formula": "MgTiCoRh", "space_group": "F-43m", "property": "magnetic ground state among collinear orders", "method": {"name": "r²SCAN", "program": "dft", "known_error": "On metals of V to Ni other than oxides and halides in our tests, it told rightly whether a magnet has a net moment or is an antiferromagnet in 82 of 96, made strong magnets' net moments 14% too large on average, and gave moments to 13 of 22 that have no magnetic order. Its competing phases and elements may have used any of our builds. Put on one zero, their energies agreed within 0.13 meV per atom in nine of ten, but about one magnetic run in fifty ended in another state."}, "notes": ["The moments are spins alone, and a site's is that within a sphere whose radius is about 0.4 of its atom's shortest bond.", "r²SCAN puts the magnetic metals Cr, Fe and Co too low in energy beside many of their compounds, so one that has been made can seem unstable, most of all where that element is among its competing phases.", "Plain r²SCAN's moments in the antiferromagnetic metals that we tested were about right where the measured ones are large, but 1 to 2 μB too high where those are about 2 μB or less. Plain r²SCAN also gives moments, small or large, to many metals that have no magnetic order."], "caution": "Some of these results are doubtful; see the notes after them.", "structure": {"cell": {"a": 6.053}, "sites": [["Mg", "4a", 0, 0, 0], ["Ti", "4b", 0.5, 0.5, 0.5], ["Co", "4c", 0.25, 0.25, 0.25], ["Rh", "4d", 0.75, 0.75, 0.75]], "relaxed_in": "r²SCAN", "starting_structure": "a calculated one from the Alexandria database"}, "values": {"magnetic_order": "antiferromagnetic", "kind_of_order_is_decided_in_this_method": true, "net_moment_μB_per_formula_unit": 0.0, "site_moments_μB": {"Co": [1.03, -1.03], "Rh": [0.09, -0.09]}, "list_of_orders": [{"order": "the ground state's order (spins opposed in 2/3 of the Co–Co pairs at 4.28 Å)", "energy_meV_per_magnetic_atom": -4.6}, {"order": "Co opposed to Ti (spins opposed in all of the Co–Ti pairs at 2.62 Å and none of the Co–Co pairs at 4.28 Å) (0.4 μB on Ti)", "energy_meV_per_magnetic_atom": 0}, {"order": "spins opposed in half of the Co–Co pairs at 4.28 Å", "energy_meV_per_magnetic_atom": 15.1}]}, "ground_state": {"method": "r²SCAN", "program": "dft", "energy_above_hull_meV_per_atom": 74}, "notes_on_the_results": {"notes": ["By their coarse meshes of k-points, the list's energies can be several meV off.", "Spins are opposed in 2/3 of the Co–Co pairs at 4.28 Å and in none at 6.05 Å. The spins form alternating (100) layers, 3.0 Å apart.", "This is the lowest state found from eight collinear starts. The list's distances and energies, per Co, are from rougher runs with fewer k-points, on the structure relaxed from parallel spins. With the two compared states relaxed and with the full k-points, this state lies 6.2 meV per Co below the state that parallel spins led to. Some spins of a parallel start turned over by themselves, so there is no relaxed parallel state to compare with. The list leaves out the state without moments, which lies at +36."]}}